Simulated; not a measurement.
{"formula": "KPb2Cl5", "space_group": "P2_1/c", "property": "the gap and the moments in a hybrid functional", "method": {"name": "a hybrid functional, starting from the crystal as relaxed in r²SCAN+rVV10", "program": "dft", "settings": {"hybrid": "B3LYP"}, "run_in": "B3LYP", "as_run": ["The DFT code calculated the crystal as relaxed in r²SCAN+rVV10, with no atom moved, in B3LYP, which has 20% exact exchange at every range, with parameters fitted to molecules."], "in_general": "Bands and any moments are made self-consistent in the hybrid from the ground state's magnetic order, with atoms held and without spin–orbit coupling. The less a crystal screens, the more exact exchange it needs. In our tests against 125 nonmagnetic solids' measured gaps, HSE06 was mostly nearer where PBE0 gave under 5 eV, which averaged 0.5 too wide. PBE0 was nearer above. Beyond 6.5 eV both fell short. The DFT code gives the levels and the moments, and our own scripts find the band edges among them.", "caveats": ["Spin–orbit coupling, which is left out, may narrow this gap. In our tests on 186 insulators with lead, pooled over methods from PBE and r²SCAN to hybrids and G₀W₀, it took 0.3 eV off the gap in the median, and up to 1.4."]}, "notes": ["The DFT code calculated the crystal as relaxed in r²SCAN+rVV10, with no atom moved, in B3LYP, which has 20% exact exchange at every range, with parameters fitted to molecules."], "structure": {"cell": {"a": 8.81, "b": 7.871, "c": 12.409, "beta": 89.98}, "sites": [["K", "4e", 0.0088, 0.0513, 0.3302], ["Pb", "4e", 0.2449, 0.5689, 0.4931], ["Pb", "4e", 0.5065, 0.0124, 0.3248], ["Cl", "4e", 0.0422, 0.1786, 0.0843], ["Cl", "4e", 0.2638, 0.6891, 0.7222], ["Cl", "4e", 0.2702, 0.156, 0.8113], ["Cl", "4e", 0.2747, 0.5386, 0.9988], ["Cl", "4e", 0.4571, 0.1671, 0.0978]], "relaxed_in": "r²SCAN+rVV10", "starting_structure": "a measured one from the Crystallography Open Database"}, "values": {"band_gap_by_B3LYP_in_eV": 5.0}, "notes_on_the_results": {"notes": ["Band gap (B3LYP): 5.00 eV, indirect, from Γ to a point near k = (0.06, 0.39, 0.33). The least direct gap is 5.14 eV, at a point near k = (0.12, 0.21, 0.14). Spin–orbit coupling, which is left out, may narrow this gap. In our tests on 186 insulators with lead, pooled over methods from PBE and r²SCAN to hybrids and G₀W₀, it took 0.3 eV off the gap in the median, and up to 1.4. r²SCAN+rVV10's own gap is 4.03 eV, and its least direct gap is 4.16 eV. Here k is in the reciprocal axes of the conventional cell."]}, "run_times": {"this_calculation": ["B3LYP single point with band energies (32 atoms, 8 k-points, bands at 6 k-points): 4.1 min on 32 vCPUs (Intel Xeon)."]}}